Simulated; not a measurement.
{"formula": "LaCuTa2O7Cl", "space_group": "P4/mmm", "property": "relaxed structure and formation energy", "method": {"name": "r²SCAN+U (U = 3 eV on Cu)", "program": "dft", "known_error": "On oxides, oxysalts and halides of mono- and divalent Cu in our tests, each left out of the fit of its elements' energies, it missed measured formation enthalpies by 0.02 eV per atom on average. Its competing phases and elements may have used one too. Put on one zero, their energies agreed within 0.13 meV per atom in nine of ten, but about one magnetic run in fifty ended in another state."}, "notes": ["A learned potential took the relaxation's first steps, and DFT finished it. No distortion of lower symmetry was looked for, except any that an order of spins or orbitals brings, so the crystal may be unstable against one.", "The values with spin–orbit coupling rest on a further run, with no atom moved and the spins started along c. All the others leave it out.", "The hull is built from a list of measured and predicted phases of these elements, in the same method. Most of those were relaxed by a learned potential and then loosely by DFT, which in a few left the potential's cell as it was.", "The energies of the metals with a U, and of O₂, F₂ and Cl₂, each have a shift that is fitted to measured formation enthalpies.", "A label such as O1 counts that element's sites, in the structure's order.", "Our list of phases has no other structure of this formula, so none was compared.", "Its gap is called direct or indirect in the zone of the magnetic cell, which is twice as large as the crystal's primitive cell and folds its bands.", "In our tests on ten oxides and oxychlorides of divalent Cu, the gap in r²SCAN with a U missed measured ones by 0.4 eV on average, and was from 1.0 too narrow to 0.4 too wide.", "r²SCAN+U can choose the wrong magnetic order, or give one to a crystal that really has none."], "caution": "Some of these results are doubtful; see the notes after them.", "values": {"formation_energy_eV_per_atom": -2.866, "energy_above_hull_meV_per_atom": 52, "band_gap_eV": 1.59, "gap_is_direct": true, "least_direct_gap_eV": 1.59, "density_g_per_cm3": 6.72, "volume_Å3_per_atom": 14.67, "magnetic_order": "antiferromagnetic", "kind_of_order_is_decided_in_this_method": true, "net_moment_μB_per_formula_unit": 0.0, "formation_energy_with_spin_orbit_eV_per_atom": -2.863, "band_gap_with_spin_orbit_eV": 1.59, "dimensions_of_bonding": 3, "is_polar": false, "nearest_neighbours_Å": {"Ta–O": 1.78, "Cu–O": 1.84, "La–O": 2.66, "Cu–Cl": 2.73}, "neighbours": {"La": "12 O (8 at 2.66 and 4 at 2.73 Å) [LaO₁₂ cuboctahedron]", "Cu": "2 O at 1.84 Å (180° apart) and 4 Cl at 2.73 Å [CuO₂Cl₄ octahedron, uneven bonds]", "Ta": "6 O (1 at 1.78, 4 at 1.98 and 1 at 2.27 Å) [TaO₆ octahedron, uneven bonds, angles 77 to 103°]", "O1": "2 Ta at 2.27 Å (180° apart) and 4 La at 2.73 Å", "O2": "1 Ta at 1.78 Å and 1 Cu at 1.84 Å (Ta–O–Cu 180°)", "O3": "2 Ta at 1.98 Å (155° apart) and 2 La at 2.66 Å", "Cl": "4 Cu at 2.73 Å"}, "shortest_distances_of_other_pairs_Å": {"La–Ta": 3.55, "Cu–Ta": 3.62, "La–La": 3.87, "Cu–Cu": 3.87, "Ta–Ta": 3.87}, "lowest_mixture_of_other_formulas": [{"formula": "LaTa3O9", "space_group": "P2_1/m", "share_of_atoms": 0.542, "formation_energy_eV_per_atom": -3.418, "structure_is_by_analogy": true}, {"formula": "La2Ta2O7Cl2", "space_group": "C2/m", "share_of_atoms": 0.271, "formation_energy_eV_per_atom": -3.391, "structure_is_by_analogy": true}, {"formula": "CuO", "space_group": "C2/c", "share_of_atoms": 0.125, "formation_energy_eV_per_atom": -0.813, "structure_is_from": "the Materials Project"}, {"formula": "CuCl2", "space_group": "C2/m", "share_of_atoms": 0.062, "formation_energy_eV_per_atom": -0.75, "structure_is_from": "the Materials Project"}], "energy_above_that_mixture_meV_per_atom": 52}, "structure": {"cell": {"a": 3.867, "c": 11.772}, "sites": [["La", "1a", 0, 0, 0], ["Cu", "1d", 0.5, 0.5, 0.5], ["Ta", "2h", 0.5, 0.5, 0.1928], ["O", "1c", 0.5, 0.5, 0], ["O", "2h", 0.5, 0.5, 0.344], ["O", "4i", 0, 0.5, 0.1556], ["Cl", "1b", 0, 0, 0.5]], "relaxed_in": "r²SCAN+U (U = 3 eV on Cu)", "before_relaxation": {"source": "a calculated one from the Materials Project", "space_group": "P4/mmm", "cell": {"a": 3.915, "c": 11.763}, "sites": [["La", "1a", 0, 0, 0], ["Cu", "1d", 0.5, 0.5, 0.5], ["Ta", "2h", 0.5, 0.5, 0.1907], ["O", "1c", 0.5, 0.5, 0], ["O", "2h", 0.5, 0.5, 0.3437], ["O", "4i", 0, 0.5, 0.1543], ["Cl", "1b", 0, 0, 0.5]]}}, "notes_on_the_results": {"notes": ["The formation energy is relative to double hcp La, Cu's fitted energy, bcc Ta, O₂'s fitted energy and Cl₂'s fitted energy.", "The relaxed crystal is itself among the listed phases, one from the Materials Project, and the Materials Project or the COD lists a sample in its space group.", "Occupations of the d shells' natural orbitals, out of 1 for each spin, with U = 3 eV on Cu: Cu, majority 1.00, 0.99 × 3, 0.97 and minority 1.00 × 2, 0.99 × 2, 0.32.", "The electrons with a U may settle in several states, and this is the lowest that a search found in this cell."]}, "run_times": {"relaxation_and_ground_state": ["r²SCAN+U single point, 11 runs: from 10 s (12 atoms, 128 k-points, light settings) to 32 s (24 atoms, 64 k-points, spin-polarised, light settings) on 4 vCPUs (AMD EPYC), summing to 3.5 min.", "r²SCAN+U single point, 3 runs (24 atoms, spin-polarised): from 13 s (64 k-points, light settings) to 16 s (128 k-points) on 16 vCPUs (AMD EPYC), summing to 45 s.", "r²SCAN+U search for the lowest filling of the orbitals, 2 runs (spin-polarised, light settings): 14 s (12 atoms, 16 k-points) and 15 s (24 atoms, 12 k-points) on 4 vCPUs (AMD EPYC).", "r²SCAN+U relaxation (12 atoms, 128 k-points, spin-polarised, 6 steps): 15 s on 16 vCPUs (AMD EPYC).", "r²SCAN+U single point with band energies, 3 runs (24 atoms, 128 k-points, spin-polarised): from 20 s (bands at 7 k-points) to 23 s (bands at 22 k-points) on 16 vCPUs (AMD EPYC), summing to 66 s.", "r²SCAN+U single point with band energies (24 atoms, 18 k-points, bands at 8 k-points, spin-polarised): 31 s on 4 vCPUs (AMD EPYC).", "r²SCAN+U+SOC single point with band energies (24 atoms, 18 k-points, bands at 8 k-points): 1.7 min on 16 vCPUs (AMD EPYC).", "Together these used 79 vCPU-minutes."]}}